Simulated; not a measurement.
{"formula": "VMnNi6", "space_group": "P4/mmm", "property": "electric field gradients and quadrupole couplings", "method": {"name": "r²SCAN", "program": "our DFT code", "known_error": "In our tests on 74 crystals, none a known magnet or with a U, 83 quadrupole couplings lay typically 10% from the measured ones, but small ones can be far off, and in four salts with nearly degenerate d orbitals Fe's Mössbauer splittings were mostly 1.6 to 3 times too large."}, "notes": ["The gradients are for atoms at rest. Vzz is the tensor's principal value of largest size. A coupling is the size of eQVzz/h, for the isotope's tabulated quadrupole moment Q (Stone, IAEA, INDC(NDS)-0833, 2021). A site's number counts its element's sites in the structure's order.", "The gradients are those of the magnetic state, whose order, uneven filling of the orbitals or slight distortion can give a site a gradient or an asymmetry that the structure's symmetry forbids. Where it makes a site's atoms differ, the largest is given. An NQR line leaves out the hyperfine field of that order, which would split it.", "The remaining notes are on the crystal's structure and ground state.", "r²SCAN can give a metal moments that are too large, or that the real one lacks, and can choose the wrong order."], "caution": "Some of these results are doubtful; see the notes after them.", "structure": {"cell": {"a": 3.535, "c": 7.057}, "sites": [["V", "1a", 0, 0, 0], ["Mn", "1b", 0, 0, 0.5], ["Ni", "1c", 0.5, 0.5, 0], ["Ni", "1d", 0.5, 0.5, 0.5], ["Ni", "4i", 0, 0.5, 0.2426]], "relaxed_in": "r²SCAN", "starting_structure": "a calculated one from the Alexandria database"}, "values": {"sites": {"V": {"Vzz_1e21_V_per_m2": 0.14, "asymmetry": 0.0, "Vzz_axis": "along c", "isotope": "51V", "quadrupole_coupling_size_MHz": 0.179, "highest_NQR_line_MHz": 0.038}, "Mn": {"Vzz_1e21_V_per_m2": 0.5, "asymmetry": 0.0, "isotope": "55Mn", "quadrupole_coupling_size_MHz": 3.99, "highest_NQR_line_MHz": 1.2}, "Ni1": {"Vzz_1e21_V_per_m2": -3.52, "asymmetry": 0.0, "isotope": "61Ni", "quadrupole_coupling_size_MHz": 13.8, "highest_NQR_line_MHz": 6.89}, "Ni2": {"Vzz_1e21_V_per_m2": 0.99, "asymmetry": 0.0, "isotope": "61Ni", "quadrupole_coupling_size_MHz": 3.86, "highest_NQR_line_MHz": 1.93}, "Ni3": {"Vzz_1e21_V_per_m2": -1.68, "asymmetry": 0.29, "isotope": "61Ni", "quadrupole_coupling_size_MHz": 6.57, "highest_NQR_line_MHz": 3.33}}}, "ground_state": {"method": "r²SCAN", "program": "our DFT code", "energy_above_hull_meV_per_atom": 10, "magnetic_order": "ferromagnetic"}, "notes_on_the_results": {"notes": ["By Löwdin's projections, V's d orbitals hold 3.96 electrons, and dxy + dx²−y² − (dxz + dyz)/2 − dz² is 0.00, with z along the axis of Vzz. These counts move charge from anions to cations, so they compare only between sites with like neighbours, and to about 0.03 electron. A positive imbalance makes Vzz more positive, but uneven p orbitals, which aren't counted, often outweigh it.", "The gradient at Ni1, Ni2 and Ni3 is less sure than the known error says. In our repeats of gradients over 0.3 × 10²¹ V/m² that passed our other checks, our DFT code's and VASP's sizes differed by over a quarter at 17 of 48 sites of Ni and 12 of 44 of Ir, against 4% of all others.", "At Mn, Ni1, Ni2 and Ni3, a coarser mesh of k-points may change the gradient by up to a quarter, or by 0.04 × 10²¹ V/m² where it is small."]}, "run_times": {"this_property": ["Our DFT code, r²SCAN single point with electric field gradients, 2 runs (8 atoms, spin-polarised): 50 s (2,028 k-points) and 78 s (4,536 k-points) on 16 vCPUs (AMD EPYC).", "Our DFT code, r²SCAN single point (8 atoms, 968 k-points, spin-polarised): 91 s on 4 vCPUs (AMD EPYC).", "Together these used 40 vCPU-minutes."]}}